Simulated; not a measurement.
{"formula": "Fe2WGa", "space_group": "Fm-3m", "property": "relaxed structure and formation energy", "method": {"name": "r²SCAN", "program": "our DFT code", "known_error": "On magnetic metals in our tests, it missed measured formation enthalpies by 0.08 eV per atom and volumes by 2% on average. Its competing phases and elements may have used any of our builds. Put on one zero, their energies agreed within 0.13 meV per atom in nine of ten, but about one magnetic run in fifty ended in another state."}, "notes": ["A learned potential took the relaxation's first steps, and DFT finished it. No distortion of lower symmetry was looked for, except any that an order of spins or orbitals brings, so the crystal may be unstable against one.", "The values with spin–orbit coupling rest on a further run, with no atom moved and the spins started along c. All the others leave it out. In our tests on six compounds, our DFT code and VASP differed by 0.01 eV per atom on average in the coupling's effect on the formation energy.", "The hull is built from a list of measured and predicted phases of these elements, in the same method. Most of those were relaxed by a learned potential and then loosely by DFT, which in a few left the potential's cell as it was.", "In our tests the cohesive energies of 22 transition metals missed by 0.4 eV per atom on average, and a compound carries its elements' errors in proportion.", "The states at the Fermi level are averaged over about 0.1 eV.", "Our list of phases has no other structure of this formula, so none was compared.", "r²SCAN puts the magnetic metals Cr, Fe and Co too low in energy beside many of their compounds, so one that has been made can seem unstable, most of all where that element is among its competing phases. In our tests, the formation energies of CoSb, Co₂P, Zr₂Co, HfCo₂, FeGe, FeSi and Cr₃Si lay about 0.1 to 0.2 eV per atom above measured ones, but those of Pt's alloys with Cr or Fe (CrPt₃, FePt, FePt₃ and Fe₃Pt) lay about as far below.", "r²SCAN can give a metal moments that are too large, or that the real one lacks, and can choose the wrong order."], "caution": "Some of these results are doubtful; see the notes after them.", "structure": {"cell": {"a": 5.903}, "sites": [["Fe", "8c", 0.25, 0.25, 0.25], ["W", "4a", 0, 0, 0], ["Ga", "4b", 0.5, 0.5, 0.5]], "relaxed_in": "r²SCAN", "before_relaxation": {"source": "a calculated one from the Alexandria database", "space_group": "Fm-3m", "cell": {"a": 5.87}, "sites": [["Fe", "8c", 0.25, 0.25, 0.25], ["W", "4a", 0, 0, 0], ["Ga", "4b", 0.5, 0.5, 0.5]]}}, "values": {"formation_energy_eV_per_atom": 0.027, "energy_above_hull_meV_per_atom": 121, "cohesive_energy_eV_per_atom": 5.01, "band_gap_eV": 0.0, "states_at_fermi_level_per_eV_per_atom": 0.4, "unenhanced_sommerfeld_coefficient_mJ_per_K2_per_mol_of_atoms": 0.94, "density_g_per_cm3": 11.79, "volume_Å3_per_atom": 12.86, "magnetic_order": "antiferromagnetic", "kind_of_order_is_decided_in_this_method": true, "net_moment_μB_per_formula_unit": 0.0, "formation_energy_with_spin_orbit_eV_per_atom": 0.038, "band_gap_with_spin_orbit_eV": 0.0, "states_at_fermi_level_with_spin_orbit_per_eV_per_atom": 0.39, "dimensions_of_bonding": 3, "is_polar": false, "nearest_neighbours_Å": {"Fe–Ga": 2.56, "Fe–W": 2.56}, "neighbours": {"Fe": "4 W at 2.56 Å, 4 Ga at 2.56 Å and 6 Fe at 2.95 Å", "W": "8 Fe at 2.56 Å and 6 Ga at 2.95 Å", "Ga": "8 Fe at 2.56 Å and 6 W at 2.95 Å"}, "lowest_mixture_of_other_formulas": [{"formula": "Fe3Ga", "space_group": "Pm-3m", "share_of_atoms": 0.667, "formation_energy_eV_per_atom": -0.126, "structure_is_from": "the Materials Project"}, {"formula": "W", "share_of_atoms": 0.229}, {"formula": "WGa4", "space_group": "Im-3m", "share_of_atoms": 0.104, "formation_energy_eV_per_atom": -0.091, "structure_is_by_analogy": true}], "energy_above_that_mixture_meV_per_atom": 121}, "notes_on_the_results": {"notes": ["The formation energy is relative to ferromagnetic bcc Fe, bcc W and α-Ga.", "The relaxed crystal is itself among the listed phases, one built by analogy with a form of Fe₂WAl.", "In its magnetic order, a distortion strains the crystal by up to 2.1%, which is averaged out in the structure that is given."]}, "run_times": {"relaxation_and_ground_state": ["The learned potential PET-OMat, first guess at the structure, which DFT may not use (4 atoms): 8 s on 4 vCPUs (Intel Xeon).", "Our DFT code, r²SCAN single point, 2 runs (4 atoms, spin-polarised): 14 s (8×8×8 k-mesh, light settings) and 18 s (6×6×6 k-mesh) on 4 vCPUs (Intel Xeon).", "Our DFT code, r²SCAN relaxation, 3 runs (4 atoms, 9×9×9 k-mesh, spin-polarised): from 13 s to 25 s (both of those: 4 steps) on 4 vCPUs (Intel Xeon), summing to 53 s.", "Our DFT code, r²SCAN relaxation, 7 runs (spin-polarised): from 6 s to 16 s (both of those: 8 atoms, 384 k-points, 5 steps) on 16 vCPUs, summing to 77 s.", "Our DFT code, r²SCAN single point, 15 runs: from 3 s (4 atoms, 9×9×9 k-mesh, light settings) to 51 s (8 atoms, 864 k-points, spin-polarised) on 4 vCPUs, summing to 3.4 min.", "Our DFT code, r²SCAN single point with band energies (8 atoms, 864 k-points, bands at 207 k-points, spin-polarised): 15 s on 16 vCPUs (AMD EPYC).", "Our DFT code, r²SCAN single point with density of states (8 atoms, 245 k-points, 1,960-point k-mesh for the density of states, spin-polarised): 12 s on 16 vCPUs (Intel Xeon).", "Our DFT code, r²SCAN+SOC single point with density of states (8 atoms, 245 k-points, 1,960-point k-mesh for the density of states): 29 s on 16 vCPUs (Intel Xeon).", "Together these used 55 vCPU-minutes."]}}